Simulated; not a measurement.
{"formula": "Cs3Ag4Cl9", "space_group": "R-3m", "property": "relaxed structure and formation energy", "method": {"name": "r²SCAN+rVV10", "program": "dft"}, "notes": ["A learned potential took the relaxation's first steps, and DFT finished it. No distortion of lower symmetry was looked for, except any that an order of spins or orbitals brings, so the crystal may be unstable against one.", "The hull is built from a list of measured and predicted phases of these elements, in the same method. Most of those were relaxed by a learned potential and then loosely by DFT, which in a few left the potential's cell as it was.", "In our tests the cohesive energies of 22 transition metals missed by 0.4 eV per atom on average, and a compound carries its elements' errors in proportion.", "The states at the Fermi level are averaged over about 0.1 eV.", "A label such as Cs1 counts that element's sites, in the structure's order.", "The formation energy is relative to bcc Cs, fcc Ag and Cl₂ molecules.", "Our list of phases has no other structure of this formula, so none was compared."], "caution": "Some of these results are doubtful; see the notes after them.", "structure": {"cell": {"a": 7.172, "c": 29.032}, "sites": [["Cs", "3a", 0, 0, 0], ["Cs", "6c", 0, 0, 0.4284], ["Ag", "6c", 0, 0, 0.1644], ["Ag", "6c", 0, 0, 0.2811], ["Cl", "9e", 0.5, 0, 0], ["Cl", "18h", 0.1671, 0.8329, 0.7733]], "relaxed_in": "r²SCAN+rVV10", "before_relaxation": {"source": "a calculated one from the Alexandria database", "space_group": "R-3m", "cell": {"a": 7.326, "c": 29.811}, "sites": [["Cs", "3a", 0, 0, 0], ["Cs", "6c", 0, 0, 0.4262], ["Ag", "6c", 0, 0, 0.1632], ["Ag", "6c", 0, 0, 0.2809], ["Cl", "9e", 0.5, 0, 0], ["Cl", "18h", 0.1649, 0.8351, 0.7743]]}}, "values": {"formation_energy_eV_per_atom": -1.325, "energy_above_hull_meV_per_atom": 21, "cohesive_energy_eV_per_atom": 3.0, "band_gap_eV": 0.0, "states_at_fermi_level_per_eV_per_atom": 0.25, "unenhanced_sommerfeld_coefficient_mJ_per_K2_per_mol_of_atoms": 0.6, "density_g_per_cm3": 4.43, "volume_Å3_per_atom": 26.94, "magnetic_order": "none", "dimensions_of_bonding": 3, "is_polar": false, "nearest_neighbours_Å": {"Ag–Cl": 2.57, "Cs–Cl": 3.45}, "neighbours": {"Cs1": "12 Cl (6 at 3.59 and 6 at 3.72 Å) [CsCl₁₂ cuboctahedron]", "Cs2": "9 Cl (3 at 3.45 and 6 at 3.60 Å)", "Ag1": "6 Cl (3 at 2.66 and 3 at 2.75 Å) [AgCl₆ trigonal prism]", "Ag2": "6 Cl (3 at 2.57 and 3 at 2.61 Å) [AgCl₆ octahedron]", "Cl1": "2 Ag at 2.57 Å (180° apart) and 4 Cs (2 at 3.45 and 2 at 3.59 Å)", "Cl2": "3 Ag (1 at 2.61, 1 at 2.66 and 1 at 2.75 Å) and 3 Cs (2 at 3.60 and 1 at 3.72 Å)"}, "shortest_distances_of_other_pairs_Å": {"Ag–Ag": 3.39}, "lowest_mixture_of_other_formulas": [{"formula": "CsAgCl3", "space_group": "I4/mmm", "share_of_atoms": 0.625, "formation_energy_eV_per_atom": -1.413, "structure_is_from": "the Materials Project"}, {"formula": "CsAgCl2", "space_group": "Cmcm", "share_of_atoms": 0.25, "formation_energy_eV_per_atom": -1.518, "structure_is_from": "the Materials Project"}, {"formula": "AgCl", "space_group": "Fm-3m", "share_of_atoms": 0.125, "formation_energy_eV_per_atom": -0.673, "structure_is_from": "the Materials Project"}], "energy_above_that_mixture_meV_per_atom": 21}, "notes_on_the_results": {"notes": ["Through its 6 Cl, Ag1 shares a face with 1 Ag, edges with 3 Ag, and corners with 3 Ag (Ag–Cl–Ag 178°). Through its 6 Cl, Ag2 shares a face with 1 Ag, and corners with 6 Ag (Ag–Cl–Ag 178 to 180°). That count leaves out Cs.", "The relaxed crystal is itself among the listed phases, one from Alexandria.", "No lower state came from starting with parallel or opposed spins. The first, coarse run had moments, which died in the relaxation.", "It has no gap, as the valence and conduction bands overlap, by at least 0.46 eV.", "By the formula's charges, there are holes on its Ag or its anions, which r²SCAN+rVV10 may spread too far. So the real crystal may have moments or a gap, as most other salts with such holes do in our calculations."], "on_the_method": {"known_error": "On compounds with a large volume per atom in our tests, it missed measured formation enthalpies by 0.06 eV per atom and volumes by 1.7% on average. Its competing phases and elements may have used any of our builds. Put on one zero, their energies agreed within 0.13 meV per atom in nine of ten, but about one magnetic run in fifty ended in another state."}}, "run_times": {"relaxation_and_ground_state": ["The learned potential PET-MAD, first guess at the structure, which DFT may not use (16 atoms): 16 s on 4 vCPUs (AMD EPYC).", "r²SCAN+rVV10 single point, 12 runs (16 atoms): from 16 s (25 k-points, spin-polarised) to 49 s (49 k-points, spin-polarised, light settings) on 4 vCPUs (Intel Xeon), summing to 5.8 min.", "r²SCAN+rVV10 single point, 7 runs: from 7 s (16 atoms, 196 k-points) to 33 s (32 atoms, 32 k-points, spin-polarised, light settings) on 16 vCPUs, summing to 1.9 min.", "r²SCAN+rVV10 relaxation, 2 runs (16 atoms, 108 k-points, spin-polarised, 5 steps): 13 to 31 s each on 16 vCPUs.", "r²SCAN+rVV10 single point with band energies, 4 runs (16 atoms, 108 k-points): from 5 s (bands at 11 k-points) to 15 s (bands at 90 k-points) on 16 vCPUs, summing to 41 s.", "Together these used 78 vCPU-minutes."]}}